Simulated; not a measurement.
{"formula": "La3AlCrSe7", "space_group": "P1", "property": "relaxed structure and formation energy", "method": {"name": "r²SCAN+rVV10", "program": "dft"}, "notes": ["A learned potential took the relaxation's first steps, and DFT finished it. No distortion of lower symmetry was looked for, except any that an order of spins or orbitals brings, so the crystal may be unstable against one.", "The hull is built from a list of measured and predicted phases of these elements, in the same method. Most of those were relaxed by a learned potential and then loosely by DFT, which in a few left the potential's cell as it was.", "In our tests the cohesive energies of 22 transition metals missed by 0.4 eV per atom on average, and a compound carries its elements' errors in proportion.", "A label such as La1 counts that element's sites, in the structure's order.", "Its gap is called direct or indirect in the zone of the magnetic cell, which is twice as large as the crystal's primitive cell and folds its bands.", "Without a U, the gap in r²SCAN+rVV10 of a compound with moments on an open d shell can be several times too narrow.", "r²SCAN+rVV10 can choose the wrong magnetic order, or give one to a crystal that really has none."], "caution": "Some of these results are doubtful; see the notes after them.", "structure": {"cell": {"a": 6.337, "b": 10.546, "c": 10.553, "alpha": 119.78, "beta": 90.26, "gamma": 90.37}, "sites": [["La", "1a", 0, 0, 0], ["La", "1a", 0, 0.9189, 0.5191], ["La", "1a", 0.0013, 0.521, 0.6042], ["La", "1a", 0.4968, 0.3763, 0.2295], ["La", "1a", 0.4996, 0.7721, 0.1458], ["La", "1a", 0.5015, 0.2922, 0.7494], ["Al", "1a", 0.4161, 0.8149, 0.7072], ["Al", "1a", 0.915, 0.4822, 0.042], ["Cr", "1a", 0.2889, 0.1483, 0.3767], ["Cr", "1a", 0.7908, 0.1494, 0.3763], ["Se", "1a", 0.0209, 0.2403, 0.6146], ["Se", "1a", 0.0426, 0.2878, 0.2833], ["Se", "1a", 0.0593, 0.9105, 0.2322], ["Se", "1a", 0.2723, 0.6677, 0.4683], ["Se", "1a", 0.2741, 0.0535, 0.7996], ["Se", "1a", 0.2739, 0.7249, 0.8562], ["Se", "1a", 0.2847, 0.4789, 0.0397], ["Se", "1a", 0.522, 0.385, 0.5203], ["Se", "1a", 0.5418, 0.0063, 0.4662], ["Se", "1a", 0.5584, 0.0547, 0.1413], ["Se", "1a", 0.7712, 0.2438, 0.954], ["Se", "1a", 0.7729, 0.5751, 0.8951], ["Se", "1a", 0.7738, 0.6281, 0.2805], ["Se", "1a", 0.7858, 0.8127, 0.7065]], "relaxed_in": "r²SCAN+rVV10", "before_relaxation": {"source": "a guess, made by putting other elements into another crystal's structure, and relaxing or resizing it with learned potentials", "space_group": "P6_3", "cell": {"a": 10.611, "c": 6.425}, "sites": [["La", "6c", 0.1463, 0.3765, 0], ["Al", "2b", "1/3", "2/3", 0.4172], ["Cr", "2a", 0, 0, 0.3061], ["Se", "2b", "1/3", "2/3", 0.7839], ["Se", "6c", 0.0923, 0.2328, 0.5585], ["Se", "6c", 0.0962, 0.5769, 0.2745]]}}, "values": {"formation_energy_eV_per_atom": -1.83, "energy_above_hull_meV_per_atom": 0, "cohesive_energy_eV_per_atom": 5.09, "band_gap_eV": 0.52, "gap_is_direct": false, "least_direct_gap_eV": 0.56, "density_g_per_cm3": 5.69, "volume_Å3_per_atom": 25.5, "magnetic_order": "antiferromagnetic", "kind_of_order_is_decided_in_this_method": false, "net_moment_μB_per_formula_unit": 0.0, "dimensions_of_bonding": 3, "is_polar": true, "nearest_neighbours_Å": {"Al–Se": 2.34, "Cr–Se": 2.61, "La–Se": 2.99}, "neighbours": {"La1, La4 and La5": "8 Se (7 at 2.99 to 3.20 and 1 at 3.70 to 3.76 Å) and 1 Cr at 3.69 to 3.74 Å [1 more Se at 4.28 to 4.32 Å]", "La2": "8 Se (7 at 2.99 to 3.18 and 1 at 3.67 Å)", "La3 and La6": "8 Se at 2.99 to 3.54 Å", "Al1 and Al2": "4 Se at 2.34 to 2.39 Å [AlSe₄ tetrahedron, angles 106 to 113°]", "Cr1 and Cr2": "6 Se at 2.61 to 2.80 Å [CrSe₆ octahedron, angles 86 to 94°]", "Se1 and Se8": "2 Cr at 2.62 to 2.79 Å and 4 La at 3.02 to 3.54 Å", "Se2, Se3, Se9 and Se10": "2 Cr at 2.61 to 2.80 Å and 4 La (3 at 3.01 to 3.18 and 1 at 3.67 to 3.76 Å)", "Se4, Se5, Se6, Se7, Se11, Se12, Se13 and Se14": "1 Al at 2.34 to 2.39 Å and 3 La at 2.99 to 3.20 Å"}, "shortest_distances_of_other_pairs_Å": {"Cr–Cr": 3.16, "La–Cr": 3.67, "La–Al": 3.76}, "lowest_mixture_of_other_formulas": [{"formula": "La9Al5Se21", "space_group": "R3", "share_of_atoms": 0.544, "formation_energy_eV_per_atom": -1.901, "structure_is_from": "the Materials Project"}, {"formula": "LaCrSe3", "space_group": "Pnma", "share_of_atoms": 0.306, "formation_energy_eV_per_atom": -1.622, "structure_is_from": "the Materials Project"}, {"formula": "La2Se3", "space_group": "Pnma", "share_of_atoms": 0.122, "formation_energy_eV_per_atom": -2.356, "structure_is_by_analogy": true}, {"formula": "Cr4Al", "space_group": "I4/m", "share_of_atoms": 0.028, "formation_energy_eV_per_atom": -0.11, "structure_is_from": "Alexandria"}], "energy_above_that_mixture_meV_per_atom": -9}, "notes_on_the_results": {"notes": ["The crystal's relaxation began in space group P6_3 with 24 atoms in the primitive cell, and didn't keep that symmetry.", "Through its 8 Se, each La shares faces with 2 La and 2 Cr, edges with 4 La and 1 Al, and corners with 6 La, 2 Al and 2 Cr. Through its 4 Se, each Al shares edges with 3 La, and corners with 6 La. Through its 6 Se, each Cr shares faces with 6 La and 2 Cr, and corners with 6 La.", "The formation energy is relative to double hcp La, fcc Al, antiferromagnetic bcc Cr and trigonal Se.", "Another structure of this formula, one built by analogy with a form of La₃AlCrS₇, in space group P6_3, lies 1 meV per atom above the crystal, which counts as a tie, and has nearly the same volume.", "The magnetic order is undecided, since the lowest states are too close to rank with confidence.", "The gap depends on the order: in r²SCAN+rVV10 and on the same k-points, another state, with a net moment of 4.0 μB per formula unit, has a gap that is 0.33 eV narrower.", "Against the structure on which the magnetic orders were first compared, the lowest one's relaxation shifts atoms by up to 0.13 Å."], "on_the_method": {"known_error": "On compounds with a large volume per atom in our tests, it missed measured formation enthalpies by 0.06 eV per atom and volumes by 1.7% on average. Its competing phases and elements may have used any of our builds. Put on one zero, their energies agreed within 0.13 meV per atom in nine of ten, but about one magnetic run in fifty ended in another state."}}, "run_times": {"relaxation_and_ground_state": ["The learned potential PET-OMat, first guess at the structure, which DFT may not use (24 atoms): 11 s on 4 vCPUs (AMD EPYC).", "r²SCAN+rVV10 single point, 16 runs (spin-polarised): from 25 s (24 atoms, 36 k-points) to 9.3 min (48 atoms, 144 k-points) on 16 vCPUs (AMD EPYC), summing to 37 min.", "r²SCAN+rVV10 relaxation, 4 runs (spin-polarised): from 69 s (24 atoms, 96 k-points, 6 steps) to 6.0 min (48 atoms, 24 k-points, 12 steps) on 16 vCPUs (AMD EPYC), summing to 14 min.", "r²SCAN+rVV10 relaxation (48 atoms, 144 k-points, spin-polarised, 2 steps): 5.4 min on 32 vCPUs (AMD EPYC).", "r²SCAN+rVV10 single point with band energies, 3 runs (48 atoms, 144 k-points, spin-polarised): from 11 min (bands at 15 k-points) to 20 min (bands at 121 k-points) on 16 vCPUs (AMD EPYC), summing to 45 min.", "Together these used 28 vCPU-hours."]}}